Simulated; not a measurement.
{"formula": "MgRh4Se8", "space_group": "F-43m", "property": "electric field gradients and quadrupole couplings", "method": {"name": "r²SCAN", "program": "dft", "known_error": "In our tests on 74 crystals, 83 quadrupole couplings of various elements lay typically 10% from the measured ones, and within 25% four times in five, though small ones can be far off."}, "notes": ["The gradients are for atoms at rest. Vzz is the tensor's principal value of largest size. A site's number counts its element's sites in the structure's order."], "caution": "Some of these results are doubtful; see the notes after them.", "structure": {"cell": {"a": 10.493}, "sites": [["Mg", "4a", 0, 0, 0], ["Rh", "16e", 0.3781, 0.3781, 0.3781], ["Se", "16e", 0.1391, 0.1391, 0.1391], ["Se", "16e", 0.6134, 0.6134, 0.6134]], "relaxed_in": "r²SCAN", "starting_structure": "a calculated one from the Alexandria database"}, "values": {"sites": {"Mg": {"Vzz_1e21_V_per_m2": 0.0}, "Rh": {"Vzz_1e21_V_per_m2": -2.53, "asymmetry": 0.0, "Vzz_axis": "along ⟨111⟩"}, "Se1": {"Vzz_1e21_V_per_m2": -6.09, "asymmetry": 0.0}, "Se2": {"Vzz_1e21_V_per_m2": -7.19, "asymmetry": 0.0}}}, "ground_state": {"method": "r²SCAN", "program": "dft", "energy_above_hull_meV_per_atom": 91, "magnetic_order": "none"}, "notes_on_the_results": {"notes": ["Among the atoms of Rh, Vzz lies along 4 different directions.", "By Löwdin's projections, Rh's d orbitals hold 8.11 electrons, and dxy + dx²−y² − (dxz + dyz)/2 − dz² is −0.02, with z along the axis of Vzz. These counts move charge from anions to cations, so they compare only between sites with like neighbours, and to about 0.03 electron. A positive imbalance makes Vzz more positive, but uneven p orbitals, which aren't counted, often outweigh it.", "At Se1 and Se2, a coarser mesh of k-points may change the gradient by up to a quarter, or by 0.04 × 10²¹ V/m² where it is small."]}, "run_times": {"this_property": ["r²SCAN single point with electric field gradients, 2 runs (13 atoms): 41 s (7×7×7 k-mesh) and 58 s (9×9×9 k-mesh) on 4 vCPUs (Intel Xeon).", "r²SCAN single point (13 atoms, 7×7×7 k-mesh): 40 s on 4 vCPUs (Intel Xeon).", "Together these used 9.3 vCPU-minutes."]}}